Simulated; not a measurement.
{"formula": "Ca3MnN3", "space_group": "Cmcm", "property": "band gap and magnetic moments under pressure", "method": {"name": "r²SCAN, from cells of slightly less and more volume with the shape and atoms relaxed, at 0 K", "program": "dft", "known_error": "In our tests of r²SCAN on nine mostly stiff crystals without moments, the gap's dE/d ln V was on average 1.0 eV from the measured one and its dE/dP 7 meV per GPa, though a soft crystal's error per GPa can be many times that, and those tests say nothing of a magnet's slopes."}, "notes": ["The remaining notes are on the crystal's structure and ground state.", "r²SCAN can choose the wrong magnetic order, or give one to a crystal that really has none."], "caution": "Some of these results are doubtful; see the notes after them.", "values": {"gap_slope_with_pressure_meV_per_GPa": 0.6, "gap_slope_with_log_volume_eV": -0.06, "least_direct_gap_slope_with_log_volume_eV": 1.19, "log_moment_slope_with_log_volume": 0.65, "hydrostatic_bulk_modulus_GPa": 95.3}, "structure": {"cell": {"a": 8.338, "b": 10.185, "c": 5.011}, "sites": [["Ca", "4c", 0, 0.1078, 0.25], ["Ca", "8g", 0.2124, 0.384, 0.25], ["Mn", "4c", 0, 0.6995, 0.25], ["N", "4c", 0, 0.8745, 0.25], ["N", "8g", 0.1921, 0.6255, 0.25]], "relaxed_in": "r²SCAN", "starting_structure": "a calculated one from the Materials Project"}, "ground_state": {"method": "r²SCAN", "program": "dft", "energy_above_hull_meV_per_atom": 0, "band_gap_eV": 0.45, "magnetic_order": "antiferromagnetic"}, "notes_on_the_results": {"notes": ["With 2% less and more volume (steps of 0.02 in ln V), and the shape and atoms relaxed, in the same magnetic order, the pressure changes by +1.98 and −1.83 GPa, which is a bulk modulus of 95.3 GPa. Each 1% of volume changes a by 0.34%, b by 0.34% and c by 0.32%.", "The r²SCAN gap changes by +2 meV when squeezed and by −1 meV when stretched, so dE/d ln V is −0.06 eV and dE/dP is 0.6 meV per GPa.", "The least direct gap changes by −24 meV when squeezed and by +23 meV when stretched, so its dE/d ln V is 1.19 eV and its dE/dP is −12.5 meV per GPa.", "The integral of the spin density's size, which is 0.36 μB per atom, changes by −1.29% when squeezed and by +1.32% when stretched, so d ln m/d ln V is 0.65.", "A slope of under 1 eV in the volume is within the method's error, so even its sign is unsure.", "The remaining notes are on the crystal's structure and ground state.", "Without a U, the gap in r²SCAN of a compound with moments on an open d shell can be several times too narrow."]}, "run_times": {"this_property": ["r²SCAN relaxation in a fixed cell, 6 runs (14 atoms, 192 k-points, spin-polarised): from 20 s (1 step) to 58 s (5 steps) on 16 vCPUs, summing to 3.5 min.", "r²SCAN single point with band energies, 3 runs (14 atoms, 192 k-points, bands at 49 k-points, spin-polarised): 18 to 27 s each on 16 vCPUs (AMD EPYC), summing to 67 s.", "Together these used 74 vCPU-minutes."]}}